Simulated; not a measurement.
{"formula": "Rb6IF12", "space_group": "R-3", "property": "Bader charges", "method": {"name": "r²SCAN, with Bader's analysis of the density", "program": "our DFT code", "known_error": "In our tests on over 100 crystals, our DFT code's and VASP's mean charges of an element differed by 0.01 e in the median, and by about 0.3 e at most, in perchlorates, where our DFT code's match a calculation with all the electrons."}, "notes": ["Sites are numbered by element in the order of the structure's list, and are given only where an element's atoms differ by 0.05 e or more.", "A Bader charge is not an oxidation state: in a salt it's usually smaller, and in an alloy it also counts how the atoms share the space.", "Our own script averages the atoms' charges, and gives any maximum of the density on a bond between two like atoms of a non-metal or metalloid to those atoms.", "The values leave out spin–orbit coupling.", "The remaining notes are on the crystal's structure and ground state.", "r²SCAN can choose the wrong magnetic order, or give one to a crystal that really has none."], "caution": "The crystal's structure or ground state is in some doubt; see the notes after the results.", "values": {"mean_charges_e": {"Rb": 0.91, "I": 3.1, "F": -0.71}, "charges_of_unlike_sites_e": {"F1": -0.75, "F2": -0.68}, "mean_basin_volumes_Å3": {"Rb": 27.4, "I": 12.1, "F": 19.1}}, "structure": {"cell": {"a": 12.046, "c": 11.197}, "sites": [["Rb", "18f", 0.026, 0.2361, 0.6402], ["I", "3a", 0, 0, 0], ["F", "18f", 0.0196, 0.226, 0.3958], ["F", "18f", 0.0226, 0.1466, 0.8987]], "relaxed_in": "r²SCAN", "starting_structure": "a calculated one from the Alexandria database"}, "ground_state": {"method": "r²SCAN", "program": "our DFT code", "energy_above_hull_meV_per_atom": 112, "magnetic_order": "ferromagnetic", "kind_of_order_is_decided_in_this_method": false}, "notes_on_the_results": {"notes": ["The basins leave out 13% of the cell, where the density is under 0.001 electrons per bohr³.", "The remaining notes are on the crystal's structure and ground state.", "The magnetic order is undecided, since the lowest states are too close to rank with confidence.", "In r²SCAN, a gap as narrow as this crystal's is often half the real one, or less."]}, "run_times": {"this_property": ["Our DFT code, r²SCAN single point with Bader charges (19 atoms, 224 k-points, spin-polarised): 58 s on 16 vCPUs (Intel Xeon)."]}}